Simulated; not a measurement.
{"formula": "CsTl2BiBr6", "space_group": "R3", "property": "refractive index and optical absorption", "method": {"name": "r²SCAN with spin–orbit coupling, by independent particles, with the shift that would give HSE06's gap without the coupling, and without excitons, local fields or phonons", "program": "dft", "known_error": "In our tests it missed 15 measured gaps of compounds of Tl, Pb or Bi by 0.4 eV on average, mostly too low, and eight refractive indices were 4% too high."}, "notes": ["Each transition is smeared by 0.1 eV, which limits how well an onset is placed.", "In our tests on five halides of Tl or Pb, HSE06's gap with the coupling was 0.4 to 1.0 eV narrower than the measured one.", "The remaining notes are on the crystal's structure and ground state.", "Without spin–orbit coupling, the gap in r²SCAN+rVV10 of a compound of Pb, Bi or Po can be far wider than the real one, as it is in PbTe and Bi₂Te₃.", "With spin–orbit coupling a gap in r²SCAN+rVV10 is usually too narrow, so it needn't be nearer the real one than the gap without."], "caution": "The crystal's structure or ground state is in some doubt; see the notes after the results.", "structure": {"cell": {"a": 8.312, "c": 20.273}, "sites": [["Cs", "3a", 0, 0, 0], ["Tl", "3a", 0, 0, 0.209], ["Tl", "3a", 0, 0, 0.737], ["Bi", "3a", 0, 0, 0.5269], ["Br", "9b", 0.0606, 0.3633, 0.1161], ["Br", "9b", 0.089, 0.7085, 0.2839]], "relaxed_in": "r²SCAN+rVV10", "starting_structure": "a calculated one from the Alexandria database"}, "values": {"refractive_index_at_long_wavelengths": 2.06, "electronic_permittivity": 4.23, "refractive_index_at_589_nm": 2.2, "refractive_index_at_589_nm_by_polarisation": {"across c": 2.2, "along c": 2.18}, "birefringence_at_long_wavelengths": 0.015, "birefringence_at_589_nm": 0.017, "abbe_number": 8.1, "onset_of_direct_absorption_at_1_per_μm_eV": 2.81, "onset_above_band_gap_eV": 0.04, "onset_of_direct_absorption_at_10_per_μm_eV": 3.18, "direct_absorption_at_589_nm_per_μm": 0, "efficiency_of_an_ideal_solar_cell_0.5_μm_thick_by_direct_absorption_percent": 6.6}, "ground_state": {"method": "r²SCAN+rVV10", "program": "dft", "energy_above_hull_meV_per_atom": 74, "magnetic_order": "none"}, "notes_on_the_results": {"notes": ["Every transition is moved up by 0.42 eV, which without the coupling would make the least direct gap 3.90 eV, as in HSE06. The coupling narrows r²SCAN's least direct gap by 1.09 eV, to 2.39 eV, which the shift makes 2.81 eV. It narrows r²SCAN's band gap by 1.04 eV, and the same change turns the 3.82 eV in HSE06 into 2.77 eV.", "The polarisations' onsets lie close together: their spread, from where one reaches 1 per μm to where all do, is 0.04 eV.", "Up to 10 eV, the mean ε₂, smoothed by 0.1 eV, has peaks of 3.1 at 3.4 eV, 4.5 at 4.5 eV and 5.6 at 6.0 eV.", "Sunlight (AM1.5G) offers 3.3 mA/cm² above the band gap of 2.77 eV, of which a film 500 nm thick on a mirror, with no reflection at its front, absorbs 2.9. With only the radiative loss of a perfect absorber with that gap, a film's efficiency would be 6.6%.", "Without the coupling, by the same functional and shift, absorption would reach 1 per μm at 3.90 eV, which is 0.08 eV above its band gap of 3.82 eV; the index at 589 nm would be 2.10; the Abbe number would be 14.7; a film's efficiency would be 0.1%.", "The remaining notes are on the crystal's structure and ground state.", "The crystal's relaxation moved far from the starting structure."]}, "run_times": {"this_property": ["r²SCAN single point, 2 runs (10 atoms): 10 s (3×3×3 k-mesh) and 18 s (98 k-points) on 4 vCPUs (Intel Xeon).", "r²SCAN single point with band energies, 4 runs (10 atoms, 3×3×3 k-mesh): from 24 s (bands at 25 k-points) to 37 s (bands at 44 k-points) on 4 vCPUs (Intel Xeon), summing to 2.0 min.", "HSE06 single point with band energies (10 atoms, 16 k-points, bands at 4 k-points): 40 s on 16 vCPUs (Intel Xeon).", "r²SCAN+SOC single point with band energies (10 atoms, 3×3×3 k-mesh, with a search for the band edges over many further k-points): 20 s on 16 vCPUs (Intel Xeon).", "r²SCAN+SOC single point with independent-particle optics (10 atoms, 50 k-points, 1,350-point k-mesh for the optics, 228 bands): 12 min on 16 vCPUs (Intel Xeon).", "r²SCAN single point with independent-particle optics (10 atoms, 50 k-points, 1,350-point k-mesh for the optics, 114 bands): 2.2 min on 16 vCPUs (Intel Xeon).", "r²SCAN single point with independent-particle optics (10 atoms, 50 k-points, 114 bands, k·p interpolation between the k-points): 71 s on 4 vCPUs (Intel Xeon).", "Together these used 4.4 vCPU-hours."]}}